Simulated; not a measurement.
{"property": "adsorption energy", "adsorbate": "MeCHO", "adsorbate_name": "acetaldehyde", "adsorbate_formula": "C2H4O", "surface": "α-cristobalite SiO₂(101) with 4.9 single silanols per nm²", "series": ["Adsorption of aldehydes and ketones on α-cristobalite SiO₂(101) with 4.9 single silanols per nm², changing the groups on the carbonyl", "Adsorption of MeCHO on hydroxylated crystalline oxides, changing the oxide", "Adsorption of MeCHO on the metals, nitrides and oxides that meet in selective deposition, changing the surface"], "definition": "The energy of the slab with one adsorbate, less those of the relaxed clean slab and the free adsorbate, so that a negative one means binding. It has no zero-point, thermal or spin–orbit term.", "method": "Plane-wave PAW DFT, with a dipole correction and Gaussian smearing of 0.01 eV, extrapolated to none. r²SCAN+rVV10 relaxed the slabs at a cutoff of 570 eV with the Γ point. rev-vdW-DF2, RPBE-D3, HSE06-D3 and ωB97M-V are self-consistent single points on those structures, at 510 eV (570 for ωB97M-V). D3 is the dftd3 library's, with zero damping for RPBE and Becke–Johnson damping for HSE06. The free adsorbate is in a box, at Γ. The DFT code's cutoffs are the middle of a smooth edge, and its single points have its search for lower electronic states. The slab's runs have no spin, and that with the adsorbate was tested for a magnetic state.", "slab": "The slab was cut from the bulk crystal, with two sheets of tetrahedra. Its lowest layers are held at the bulk's places, and their cut bonds are capped with H. Its top was annealed with the learned potential PET-MAD-S 1.6, and r²SCAN+rVV10 then chose among several forms. Its cell has 64 O, 32 Si and 16 H, and one adsorbate on one side, which is 0.61 per nm².", "search": "The learned potential PET-MAD with D3 proposed poses from 80 starts and 48 further moves, and a second search proposed other sites for a product. DFT took a few steps in 10 trials, and went on to relax 5. The search was for the whole molecule, and didn't look for its reactions, whose products may lie much lower. Starts were put in contact, so a barrier may lie between the gas and a structure here.", "known_errors": "Against 14 measured energies of small molecules on hydroxylated silica, r²SCAN+rVV10 failed our check. It missed them by 0.51 eV on average (95% of their mean), mostly binding too strongly, and changes between like cases by 0.30 eV (326%). The other methods' errors in the energies were 83% in rev-vdW-DF2, 78% in RPBE-D3, 101% in HSE06-D3 and 93% in ωB97M-V. All but one of those cases set a powder against the best site of a small patch of glass, which has deep hollows and strained Si. They leave out additions across a Si–O bond, by a rule made after the first results. On quartz, the one crystal, r²SCAN+rVV10's error was 5%. In 76 adsorptions of molecules on silicon and, less often, its oxide and nitride, mostly weak ones, the mean differences from our values corrected to CCSD(T) were 8% (0.05 eV) for r²SCAN+rVV10, 10% for rev-vdW-DF2, 12% for ωB97M-V, 15% for RPBE-D3 and 17% for HSE06-D3. In 70 random cases, two searches that were at least as thorough as this one differed by over 0.05 eV in five (by up to 1.2 eV, or about 50%), and in a sixth only one of them found a minimum with the molecule whole. So a lower structure is missed in a few per cent or more. In 25 cases, 1.3 to 2 times the area moved the energy by 0.02 eV on average (1%), and 0.19 at most. In 27 cases on nine crystalline faces, a slab half as thick again moved it by 0.01 eV on average (1%) and 0.08 at most, but on rutile TiO₂(110) the thickness moved it by up to 0.3 eV (12%).", "adsorption_energy_eV": {"r²SCAN+rVV10": -0.74, "rev-vdW-DF2": -0.67, "RPBE-D3": -0.59, "HSE06-D3": -0.74, "ωB97M-V": -0.71}, "agreement": "The 5 functionals agree on the sign. They span 0.15 eV, or 20% of r²SCAN+rVV10's value.", "lower_product_from_another_start": {"about": "So in r²SCAN+rVV10 the whole adsorbate is at best metastable. The barrier to this wasn't calculated and may be high, and other products may lie lower.", "binding": "It has become C2H5O2 (with OH from the slab, bonded to the surface's Si). Within the slab 1 Si–O bond opened.", "energy_from_the_same_zero_eV": {"r²SCAN+rVV10": -0.92, "rev-vdW-DF2": -0.81, "RPBE-D3": -0.56, "HSE06-D3": -0.95, "ωB97M-V": -0.88}}, "log10_of_the_desorption_rate_per_s": {"about": "Only an estimate, which takes the binding energy for the barrier. Its prefactor of 1e16 per second is assumed, and could be off by two or three powers of ten. Each 0.1 eV of error in the energy is about another, and r²SCAN+rVV10 mostly binds too strongly, so the true rate is probably higher, and may lie outside the range. A reaction may come first.", "150 °C": {"r²SCAN+rVV10": 7, "range_over_the_functionals": [7, 9]}, "300 °C": {"r²SCAN+rVV10": 9, "range_over_the_functionals": [9, 11]}}, "in_r²SCAN+rVV10": {"geometry": {"about": "A bond here is a distance within 0.4 Å of the sum of two covalent radii, or 0.3 Å with H.", "binding": "No atom of it is within bonding distance of the surface. It accepts 2 hydrogen bonds.", "hydrogen_bonds_ang": [{"surface O–H···O": 1.75}, {"surface O–H···O": 1.81}], "height_of_its_lowest_O_over_the_outermost_O_ang": 1.22, "its_most_changed_bonds_free_and_adsorbed_ang": {"C–C": [[1.495, 1.479]], "C–O": [[1.203, 1.219]], "C–H": [[1.114, 1.102], [1.093, 1.094], [1.093, 1.094], [1.087, 1.087]]}, "largest_move_in_the_slab_but_for_H_ang": {"O": 0.48}, "shortest_distance_to_its_periodic_images_ang": 9.93}, "parts_of_the_energy_eV": {"straining_the_slab": 0.25, "straining_the_adsorbate": 0.02, "joining_the_two_in_those_shapes": -1.01}, "rVV10's_term_within_the_whole_eV": -0.16, "bader_charges_e": {"net_on_the_adsorbate's_atoms": 0.04, "at_its_closest_bonds_before_and_after": {"surface H (which had bonds to 1 O)": [0.62, 0.65], "adsorbate O (which had bonds to 1 C)": [-1.17, -1.21]}}, "dipole_of_the_free_adsorbate_debye": 2.85, "shift_of_the_vacuum_level_on_adsorption_eV": -0.43, "structure": {"about": "In Å, from the slab's nearest atom, with z along the outward normal.", "cell_ang": [[12.857, 0.0, 0.0], [-2.052, 12.692, 0.0], [0.0, 0.0, 29.0]], "adsorbate": ["C 0.53 -2.99 1.23", "C 1.50 -1.88 1.31", "O 1.28 -0.74 0.93", "H -0.41 -2.68 0.79", "H 0.37 -3.40 2.23", "H 0.97 -3.79 0.64", "H 2.48 -2.11 1.76"], "nearest_atoms_of_the_slab": ["H 0.00 0.00 0.00", "H 2.55 0.31 0.20", "O 3.35 -2.84 -0.59", "O -0.51 0.48 -0.68", "O 3.28 0.85 -0.17", "H 4.25 -2.62 -0.33", "O -0.91 -3.99 -1.66", "O 1.61 -3.79 -2.33", "O 0.24 -1.63 -2.14", "Si 0.14 -3.18 -2.59", "Si 3.16 -3.42 -2.10", "Si -0.61 -0.25 -2.13", "O -2.49 -5.72 -0.32", "Si -2.17 -5.00 -1.75"]}}, "orbital_levels_from_the_vacuum_eV": {"about": "A thin slab's edges differ from a thick crystal's, and may be those of either face. An empty level within 1.2 eV of the vacuum is left out.", "r²SCAN+rVV10": {"clean_slab_over_the_whole_zone": {"highest_filled": -8.31, "lowest_empty": -1.59}, "free_adsorbate": {"highest_filled": -6.19, "lowest_empty": -1.66}, "with_the_adsorbate_on_the_mesh": {"highest_filled": -7.32, "lowest_empty": -2.45, "shares_of_those_on_the_adsorbate": [0.88, 0.95]}}, "HSE06": {"clean_slab_over_the_whole_zone": {"highest_filled": -9.17, "lowest_empty": -1.4}, "free_adsorbate": {"highest_filled": -7.13}, "with_the_adsorbate_on_the_mesh": {"highest_filled": -8.21, "lowest_empty": -1.92, "shares_of_those_on_the_adsorbate": [0.88, 0.95]}}}, "runs_below": "They are those on the slab with its adsorbate, and any that ran out of memory. The references' had like inputs, and are left out with their warnings. The first steps were stopped after six on purpose, which the DFT code can call a failure.", "run_times": ["search for poses with the learned potential PET-MAD-S 1.6.0 and D3 (119 atoms): 1,316 s on 16 vCPUs (AMD EPYC).", "r²SCAN+rVV10 first steps from several poses in the DFT code, 3 runs (119 atoms): 151 to 514 s each on 8 vCPUs (AMD EPYC, Intel Xeon).", "r²SCAN+rVV10 relaxation, 5 runs (119 atoms): 52 to 251 s each on 8 vCPUs (AMD EPYC, Intel Xeon).", "relaxations with a learned potential, and not DFT (119 atoms): 32 s on one shared H100.", "r²SCAN+rVV10 single point, 3 runs (119 atoms): 195 to 283 s each on 8 vCPUs (Intel Xeon).", "rev-vdW-DF2 and RPBE single points, 2 runs (119 atoms): 47 to 67 s each on 8 vCPUs (AMD EPYC, Intel Xeon).", "HSE06 single point, 2 runs (119 atoms): 12 to 14 s each on one H200.", "ωB97M-V single point, 2 runs (119 atoms): 18 to 31 s each on one H200."]}